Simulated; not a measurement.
{"formula": "RbGd(SO4)2·H2O", "space_group": "P2_1/c", "property": "magnetic ground state among collinear orders", "method": {"name": "r²SCAN", "program": "dft", "known_error": "On compounds whose moments are Gd's in our tests, it told rightly whether a magnet has a net moment or is an antiferromagnet in 74 of 88, and gave a net moment to 14 of the 68 antiferromagnets. Its competing phases and elements may have used any of our builds. Put on one zero, their energies agreed within 0.13 meV per atom in nine of ten, but about one magnetic run in fifty ended in another state."}, "notes": ["The moments are spins alone, and a site's is that within a sphere whose radius is about 0.4 of its atom's shortest bond.", "This is the lowest state found from 13 collinear starts.", "The gap in r²SCAN is typically 20 to 30% too narrow, by our tests."], "caution": "Some of these results are doubtful; see the notes after them.", "structure": {"cell": {"a": 10.299, "b": 8.334, "c": 10.476, "beta": 119.43}, "sites": [["Rb", "4e", 0.2073, 0.1591, 0.1798], ["Gd", "4e", 0.255, 0.64, 0.039], ["H", "4e", 0.3283, 0.5178, 0.4798], ["H", "4e", 0.4436, -0.0601, 0.1386], ["S", "4e", 0.057, 0.6357, 0.1839], ["S", "4e", 0.5057, 0.706, 0.9024], ["O", "4e", 0.069, 0.7397, 0.5877], ["O", "4e", 0.0859, 0.7069, 0.3241], ["O", "4e", 0.0957, 0.0678, 0.3882], ["O", "4e", 0.1676, 0.5111, 0.2038], ["O", "4e", 0.3422, 0.5835, 0.5622], ["O", "4e", 0.3787, 0.6205, 0.902], ["O", "4e", 0.4048, 0.0902, 0.6301], ["O", "4e", 0.4025, 0.2115, -0.0406], ["O", "4e", 0.4447, 0.6769, 0.2795]], "relaxed_in": "r²SCAN", "starting_structure": "a calculated one from the Materials Project"}, "values": {"magnetic_order": "ferromagnetic", "kind_of_order_is_decided_in_this_method": false, "net_moment_μB_per_formula_unit": 7.0, "magnetisation_T": 0.42, "site_moments_μB": {"Gd": 6.88}}, "ground_state": {"method": "r²SCAN", "program": "dft", "energy_above_hull_meV_per_atom": 0}, "notes_on_the_results": {"notes": ["The lowest orders that were compared lie within 1 meV per magnetic atom of each other, so in this method the crystal would order only below about 10 K, if at all, unless other pairs of spins couple more strongly.", "The crystal's relaxation moved far from the starting structure.", "The magnetic order is undecided, since the lowest states are too close to rank with confidence. One of them has opposed spins and no net moment, and the values are for another."]}}